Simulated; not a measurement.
{"formula": "K2CeYTe4", "space_group": "P2/m", "property": "refractive index and optical absorption", "method": {"name": "r²SCAN+rVV10 by independent particles, moved to HSE06's gap, without excitons, local fields, phonons or spin–orbit coupling", "program": "dft", "known_error": "We have no test on magnets, and in our tests on 54 other crystals with direct gaps over 1.2 eV, it missed the refractive index measured below the gap by 3% on average."}, "notes": ["Spin–orbit coupling, which is left out, splits a partly filled f shell, and may change the gap and this spectrum markedly.", "The onsets share the error of HSE06's gap. We have no test on such magnets, and in our tests on 44 magnetic insulators of 3d metals HSE06 missed the measured gap by 0.7 eV on average.", "The remaining notes are on the crystal's structure and ground state.", "r²SCAN leaves the 4f electron of trivalent Ce at the Fermi level, which can make an insulator a metal. A partly filled 4f shell has several states in r²SCAN, and a calculation can end in one that is up to 0.1 eV per atom above the lowest.", "r²SCAN+rVV10 can choose the wrong magnetic order, or give one to a crystal that really has none."], "caution": "Some of these results are doubtful; see the notes after them.", "structure": {"cell": {"a": 7.893, "b": 4.553, "c": 8.507, "beta": 107.97}, "sites": [["K", "1a", 0, 0, 0], ["K", "1e", 0.5, 0.5, 0], ["Ce", "1f", 0, 0.5, 0.5], ["Y", "1g", 0.5, 0, 0.5], ["Te", "2m", 0.2472, 0, 0.717], ["Te", "2n", 0.27, 0.5, 0.2868]], "relaxed_in": "r²SCAN+rVV10", "starting_structure": "a calculated one from the Alexandria database"}, "values": {"refractive_index_at_long_wavelengths": 2.34, "electronic_permittivity": 5.5, "refractive_index_at_589_nm": 2.53, "refractive_index_at_589_nm_by_polarisation": {"perpendicular to the ab plane": 2.38, "along b": 2.59, "along a": 2.6}, "birefringence_at_long_wavelengths": 0.142, "birefringence_at_589_nm": 0.212, "abbe_number": null, "onset_of_direct_absorption_at_1_per_μm_eV": 3.08, "onset_above_band_gap_eV": 1.0, "onset_of_direct_absorption_at_10_per_μm_eV": 3.55, "direct_absorption_at_589_nm_per_μm": 0.17, "efficiency_of_an_ideal_solar_cell_0.5_μm_thick_by_direct_absorption_percent": 7.0}, "ground_state": {"method": "r²SCAN+rVV10", "program": "dft", "energy_above_hull_meV_per_atom": 4, "magnetic_order": "antiferromagnetic", "kind_of_order_is_decided_in_this_method": false}, "notes_on_the_results": {"notes": ["Every transition is moved up by 1.05 eV, which makes the least direct gap 2.08 eV, as in HSE06. That is also its band gap.", "The transition across r²SCAN+rVV10's least direct gap is weak: its Kane energy 2|p|²/m is 0.02 eV, as a mean over polarisations. That is summed over the 2 transitions within about 0.03 eV of the lowest. The first transition at that point whose mean Kane energy is 1 eV or more lies 1.37 eV higher.", "Direct absorption that is under 1 per μm, but can still matter in a thick piece, begins at the least direct gap of 2.08 eV.", "Some polarisation reaches 1 per μm at 3.04 eV, and at 3.26 eV all of them do, a spread of 0.21 eV. The first polarisation lies along b and the last nearly perpendicular to the ab plane, 90° apart.", "Up to 9 eV, the mean ε₂, smoothed by 0.1 eV, has peaks of 10 at 4.0 eV and 8.4 at 6.1 eV.", "Light of 589 nm lies above the direct gap, so the index there is the real part of a complex one, which we haven't tested and which can change fast with the wavelength. The mean index rises by 0.1459 from 656 to 486 nm, for an Abbe number of 10.5, which doesn't count, since the crystal absorbs at or near those wavelengths.", "Sunlight (AM1.5G) offers 13.0 mA/cm² above the band gap of 2.08 eV, of which a film 500 nm thick on a mirror, with no reflection at its front, absorbs 4.4. With only the radiative loss of a perfect absorber with that gap, a film's efficiency would be 7.0%. That is as uncertain as the absorption near the edge.", "The shift exceeds the gap that it corrects, so the strength of the absorption near the edge is uncertain. Where that absorption is strong, the index is uncertain too, even at long wavelengths. In a magnet one shift for all transitions is crude, and those within an ion's own shell, which colour many such crystals, are missing. If p, d or f levels of Te form a band edge, spin–orbit coupling mixes them, which can brighten a weak or forbidden transition, though not one that parity forbids, and can shrink the spread between polarisations. r²SCAN+rVV10 misplaces the f levels of Ce, so the transitions from or to them are unreliable.", "The remaining notes are on the crystal's structure and ground state.", "The magnetic order is undecided, since the lowest states are too close to rank with confidence.", "Beside the open 4f shell of trivalent Ce, the gap in r²SCAN+rVV10 usually opens at the 4f levels, and one of this size was typically a third of HSE06's in our tests."]}, "run_times": {"this_property": ["HSE06 single point with band energies (16 atoms, 16 k-points, bands at 4 k-points, spin-polarised): 15 min on 16 vCPUs (Intel Xeon).", "r²SCAN+rVV10 single point with independent-particle optics, 2 runs (16 atoms, 72 k-points, spin-polarised): 1.8 min (1 k-point for the optics, 62 empty bands) and 14 min (133 empty bands, k·p interpolation between the k-points) on 16 vCPUs.", "Together these used 8.2 vCPU-hours."]}}